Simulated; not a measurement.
{"case": "N in place of Ge or Si at the interface of NiSi₀.₅Ge₀.₅(010) on Si₀.₅Ge₀.₅(001)", "method": "The results below are calculated by density functional theory, and not measured. Each follows the name of its functional. The learned potential PET-MAD relaxed 342 starting structures. From its lowest, undistorted sites and displacements of the best, r²SCAN in our DFT code (PAW, 500 eV, Gaussian smearing of 0.1 eV) relaxed 40 to 0.02 eV/Å on a shifted 3×3 k-mesh, and gave the listed sites' values on 5×5. The slab has a dipole correction. Its two ends are held, at the distance that PET-MAD's relaxation or else the clean cell gave, unless r²SCAN's stress across it was over 0.3 GPa and so reset that. HSE06, also in our DFT code, ran on the whole cell at r²SCAN's structures. Its value is its difference from r²SCAN on 3×3, added to r²SCAN's. Taking that on 2×2 instead moves the energies and shifts that are given by up to 0.11 eV. For 6 of HSE06's sites our DFT code warned that a state with a gap or unpaired electrons might lie lower, which wasn't pursued. Band edges are the bulk crystal's in the same functional, placed in the cell by the potential at its atoms. For the lower density, only each region's lowest site, and any undistorted rival of a distorted one, were relaxed again by r²SCAN in a wider cell, with spin where they had it and values on 3×3. The meshes leave a change of under about 0.03 eV between the densities unresolved. A site has spin only where a moment is given. Nothing has spin–orbit coupling.", "check_against_measurements": "This method failed its check against measurements: r²SCAN missed 14 segregation and partition energies at silicides and germanides by 0.46 eV (root mean square), against 0.28 eV for guessing zero, though nearly all of those rest on one study each and about half weren't at equilibrium. Its shifts at the lowest site missed 22 measured changes in the effective barrier, mostly at unknown densities of dopant, by 0.26 eV, against 0.29 eV for guessing no change, and had the right sign for only 11 of the 15 that were 0.1 eV or more. No measurement tested the segregation energy from the semiconductor's interior, which site is lowest, the barriers themselves, or any value in HSE06 or at the lower density.", "numerical_checks": "In 24 cases at contacts, r²SCAN single points in VASP came within 0.08 eV of our DFT code's for one segregation energy each and any shift, and a finer k-mesh moved those by up to 0.04 eV. A longer search found no lower site for that energy but for a form of Se in Si that only a dense sheet can take. A slab thinner by a fifth moved four dopants' energies at one contact by up to 0.07 eV from the semiconductor's interior and 0.13 eV from the metal's.", "limits": "This is one ordered interface at 0 K, with one dopant atom in each cell. It has no steps, dislocations, vacancies, clusters or second phases, which can dominate a real sample, and nothing tests whether so much of the dopant would dissolve.", "interface": "Calculated figures here are r²SCAN's, unless another method is named. NiSi₀.₅Ge₀.₅ (MnP type, with a = 5.21, b = 3.38 and c = 5.72 Å before straining) is laid with its (010) face on Si₀.₅Ge₀.₅(001), and its [1 0 0] direction along the semiconductor's [1 0 0]. The semiconductor has r²SCAN's own lattice, and the contact is strained to fit it, by +6.4% along that direction and −3.0% across it. This orientation was picked because it fits a small cell, and needn't be the one in which a real film grows. The SiGe is an ordered stand-in for the random alloy, in which every atom has two Si and two Ge neighbours. The contact's Si and Ge are ordered too. The Si₀.₅Ge₀.₅ ends in a plane of 2 Ge and 2 Si. The next plane has 2 Si, and the one over it 4 Ni, 2 Si and 2 Ge. At the interface, 2 Si lie off the contact's own sites, and are counted with it. The bonds from the semiconductor to the contact, up to 1.2 times the sum of the covalent radii, are 4 Si–Ni of 2.39 to 2.43 Å, 2 Ge–Si of 2.46 Å, 2 Ge–Ni of 2.46 Å and 2 Si–Si of 2.36 to 2.37 Å. The slab has 29 Å of the semiconductor under 16 Å of the contact. The contact's far face is held on the strained crystal's sites, and is bare. Hydrogen closes every bond of the semiconductor's far face. The learned potential PET-MAD searched over where each crystal ends and how the two lie, with single atoms of Ni and Si added or removed, and r²SCAN relaxed 10 of its lowest structures. The lowest of those was taken. Short anneals with that potential then found no lower arrangement of the same atoms. The search may have missed a lower structure, and kept only abrupt ones, so any mixing or further reaction of the two crystals is left out. The structure wasn't compared with a measured one.", "definitions": "The segregation energy is that of the cell with N on the lowest site found at the interface, less that with it on the lowest found in one side's interior, both in place of Ge or Si. It is negative where the dopant prefers the interface, which reaches from about 3.8 Å under the boundary to 4.1 Å over it. The boundary is the height at which Si₀.₅Ge₀.₅, below, meets NiSi₀.₅Ge₀.₅. The energies in sites count from that lowest site at the interface. Every cell is neutral and has one dopant, so in an interior too the dopants form a sheet. Its carriers can pass to the other side, 1 to 2 nm away, so that reference isn't a bulk crystal's at a set Fermi level. The shift is the doped cell's barrier for electrons less the clean cell's, from the electrostatic potential at the deep atoms of each side, so that it includes any band bending in the first 1 to 2 nm. The barrier for holes changes by as much the other way. A barrier lies between the Fermi level and a band edge of bulk Si₀.₅Ge₀.₅, and is negative where the Fermi level is in that band. N was also tried in place of Ni or as an interstitial, with DFT only where the potential put that near the lowest. Sites that replace different atoms are compared at the chemical potentials that the crystals Si, Ge and Ni₂SiGe set.", "warnings": ["Some of these results are doubtful; see the notes after them."], "dopant_density_in_1e14_per_cm2": 1.62, "segregation_energy_eV": {"from the interior of Si₀.₅Ge₀.₅": {"r2SCAN": -1.71, "HSE06": -1.81}, "from the interior of NiSi₀.₅Ge₀.₅": {"r2SCAN": -2.57, "HSE06": -3.03}}, "electron_barrier_shift_eV": {"r2SCAN": -0.04, "HSE06": -0.03}, "lowest_site_at_the_interface": {"relaxed_in": "r2SCAN", "place": "the first atomic layer of Si₀.₅Ge₀.₅", "sort": "in place of Ge", "height_over_the_boundary_A": -1.1, "neighbours": "2 Si at 1.74 to 1.79 Å and 1 Ge at 2.00 Å", "replaces_atom": 83, "moved_off_that_site_A": 1.2}, "partition_energy_eV": {"inside NiSi₀.₅Ge₀.₅ less inside Si₀.₅Ge₀.₅": {"r2SCAN": 0.86, "HSE06": 1.22}}, "barriers_eV": {"r2SCAN": {"clean": {"for electrons": 0.54, "for holes": 0.06}, "doped": {"for electrons": 0.5, "for holes": 0.1}}, "HSE06": {"clean": {"for electrons": 0.73, "for holes": 0.19}, "doped": {"for electrons": 0.7, "for holes": 0.22}}}, "at_a_lower_density_in_r2SCAN": {"dopant_density_in_1e14_per_cm2": 0.81, "segregation_energy_eV": {"from the interior of Si₀.₅Ge₀.₅": -1.9, "from the interior of NiSi₀.₅Ge₀.₅": -2.67}, "electron_barrier_shift_eV": -0.02, "neighbours_at_the_interface": "2 Si at 1.75 to 1.78 Å and 1 Ge at 1.97 Å"}, "over_all_sorts_of_site_in_r2SCAN": {"lowest_sort": {"at the interface": "as an interstitial", "inside Si₀.₅Ge₀.₅": "as an interstitial", "inside NiSi₀.₅Ge₀.₅": "in place of Ni"}, "segregation_energy_eV": {"from the interior of Si₀.₅Ge₀.₅": -1.28, "from the interior of NiSi₀.₅Ge₀.₅": -0.6}, "electron_barrier_shift_eV": -0.03}, "sites": [{"relaxed_in": "r2SCAN", "place": "the interior of Si₀.₅Ge₀.₅", "sort": "as an interstitial", "height_over_the_boundary_A": -16.3, "neighbours": "2 Si at 1.62 Å", "counts_as_the_interface": false, "energy_eV": {"r2SCAN": 0.99}, "raises_the_upper_ends_levels_against_the_lowers_by_eV": {"r2SCAN": -0.15}}, {"relaxed_in": "r2SCAN", "place": "the interior of Si₀.₅Ge₀.₅", "sort": "in place of Ge", "height_over_the_boundary_A": -15.8, "neighbours": "2 Si at 1.81 to 1.84 Å and 1 Ge at 2.14 Å", "replaces_atom": 46, "moved_off_that_site_A": 0.4, "counts_as_the_interface": false, "energy_eV": {"r2SCAN": 1.71, "HSE06": 1.81}, "raises_the_upper_ends_levels_against_the_lowers_by_eV": {"r2SCAN": 0.15}}, {"relaxed_in": "r2SCAN", "place": "the interior of Si₀.₅Ge₀.₅", "sort": "in place of Ge", "height_over_the_boundary_A": -15.5, "neighbours": "2 Si at 1.81 to 1.85 Å and 1 Ge at 2.15 Å", "replaces_atom": 46, "counts_as_the_interface": false, "energy_eV": {"r2SCAN": 1.71}, "raises_the_upper_ends_levels_against_the_lowers_by_eV": {"r2SCAN": 0.1}}, {"relaxed_in": "r2SCAN", "place": "the interior of Si₀.₅Ge₀.₅", "sort": "as an interstitial", "height_over_the_boundary_A": -14.9, "neighbours": "2 Si at 1.62 Å", "counts_as_the_interface": false, "energy_eV": {"r2SCAN": 0.99}, "raises_the_upper_ends_levels_against_the_lowers_by_eV": {"r2SCAN": -0.15}}, {"relaxed_in": "r2SCAN", "place": "the seventh atomic layer of Si₀.₅Ge₀.₅", "sort": "in place of Ge", "height_over_the_boundary_A": -8.6, "neighbours": "2 Si at 1.81 to 1.84 Å and 1 Ge at 2.15 Å", "replaces_atom": 56, "counts_as_the_interface": false, "energy_eV": {"r2SCAN": 1.69}, "raises_the_upper_ends_levels_against_the_lowers_by_eV": {"r2SCAN": 0.11}}, {"relaxed_in": "r2SCAN", "place": "the third atomic layer of Si₀.₅Ge₀.₅", "sort": "in place of Ge", "height_over_the_boundary_A": -3.5, "neighbours": "2 Si at 1.79 to 1.80 Å and 1 Ge at 2.07 Å", "replaces_atom": 81, "moved_off_that_site_A": 0.5, "counts_as_the_interface": true, "energy_eV": {"r2SCAN": 1.2, "HSE06": 1.12}, "electron_barrier_shift_eV": {"r2SCAN": -0.19, "HSE06": -0.25}}, {"relaxed_in": "r2SCAN", "place": "the first atomic layer of Si₀.₅Ge₀.₅", "sort": "in place of Ge", "height_over_the_boundary_A": -1.1, "neighbours": "2 Si at 1.74 to 1.79 Å and 1 Ge at 2.00 Å", "replaces_atom": 83, "moved_off_that_site_A": 1.2, "counts_as_the_interface": true, "energy_eV": {"r2SCAN": 0.0, "HSE06": 0.0}, "electron_barrier_shift_eV": {"r2SCAN": -0.04, "HSE06": -0.03}}, {"relaxed_in": "r2SCAN", "place": "the interface", "sort": "as an interstitial", "height_over_the_boundary_A": -0.9, "neighbours": "2 Si at 1.72 to 1.73 Å and 1 Ge at 1.92 Å", "largest_move_of_another_atom_A": 0.6, "counts_as_the_interface": true, "energy_eV": {"r2SCAN": -0.29, "HSE06": -0.38}, "electron_barrier_shift_eV": {"r2SCAN": -0.03, "HSE06": -0.03}}, {"relaxed_in": "r2SCAN", "place": "the interface", "sort": "in place of Si", "height_over_the_boundary_A": -0.2, "neighbours": "1 Si at 1.71 Å and 2 Ge at 1.90 to 1.93 Å", "replaces_atom": 129, "moved_off_that_site_A": 1.6, "counts_as_the_interface": true, "energy_eV": {"r2SCAN": 0.04, "HSE06": 0.06}, "electron_barrier_shift_eV": {"r2SCAN": 0.06, "HSE06": 0.05}}, {"relaxed_in": "r2SCAN", "place": "the interface", "sort": "in place of Si", "height_over_the_boundary_A": 0.1, "neighbours": "2 Si at 1.76 to 1.91 Å and 2 Ge at 1.95 to 2.17 Å", "replaces_atom": 129, "moved_off_that_site_A": 2.1, "largest_move_of_another_atom_A": 0.7, "counts_as_the_interface": true, "energy_eV": {"r2SCAN": 0.06}, "electron_barrier_shift_eV": {"r2SCAN": -0.06}}, {"relaxed_in": "r2SCAN", "place": "the interface", "sort": "as an interstitial", "height_over_the_boundary_A": 0.3, "neighbours": "2 Si at 1.70 to 1.72 Å and 1 Ge at 1.86 Å", "counts_as_the_interface": true, "energy_eV": {"r2SCAN": -0.2}, "electron_barrier_shift_eV": {"r2SCAN": -0.02}}, {"relaxed_in": "r2SCAN", "place": "the first atomic layer of NiSi₀.₅Ge₀.₅", "sort": "in place of Si", "height_over_the_boundary_A": 0.7, "neighbours": "2 Si at 1.80 to 1.89 Å, 1 Ge at 2.00 Å and 1 Ni at 2.02 Å", "replaces_atom": 129, "moved_off_that_site_A": 0.6, "largest_move_of_another_atom_A": 0.7, "counts_as_the_interface": true, "energy_eV": {"r2SCAN": 0.09}, "electron_barrier_shift_eV": {"r2SCAN": 0.06}}, {"relaxed_in": "r2SCAN", "place": "the second atomic layer of NiSi₀.₅Ge₀.₅", "sort": "in place of Ge", "height_over_the_boundary_A": 1.9, "neighbours": "1 Si at 1.75 Å and 4 Ni at 2.06 to 2.23 Å", "replaces_atom": 103, "counts_as_the_interface": true, "energy_eV": {"r2SCAN": 0.79}, "electron_barrier_shift_eV": {"r2SCAN": 0.0}}, {"relaxed_in": "r2SCAN", "place": "the interior of NiSi₀.₅Ge₀.₅", "sort": "in place of Ni", "height_over_the_boundary_A": 8.2, "neighbours": "2 Si at 1.80 Å, 1 Ge at 1.95 Å and 1 Ni at 1.98 Å", "replaces_atom": 131, "moved_off_that_site_A": 1.2, "counts_as_the_interface": false, "energy_eV": {"r2SCAN": 0.31}}, {"relaxed_in": "r2SCAN", "place": "the interior of NiSi₀.₅Ge₀.₅", "sort": "in place of Ge", "height_over_the_boundary_A": 8.4, "neighbours": "4 Ni at 1.86 to 1.96 Å", "replaces_atom": 138, "moved_off_that_site_A": 0.6, "largest_move_of_another_atom_A": 0.6, "counts_as_the_interface": false, "energy_eV": {"r2SCAN": 2.58}}, {"relaxed_in": "r2SCAN", "place": "the interior of NiSi₀.₅Ge₀.₅", "sort": "in place of Ge", "height_over_the_boundary_A": 10.0, "neighbours": "4 Ni at 1.88 to 1.97 Å", "replaces_atom": 136, "moved_off_that_site_A": 0.5, "counts_as_the_interface": false, "energy_eV": {"r2SCAN": 2.57, "HSE06": 3.03}}], "change_in_an_electrons_potential_energy": {"about": "In r²SCAN, with the dopant on that lowest site: the median over the other atoms in slices of 4 Å, against the deep atoms of Si₀.₅Ge₀.₅.", "height_over_the_boundary_A": [-29, -25, -22, -19, -14, -10, -6, -2, 2, 6, 10, 14, 16], "eV": [0.0, 0.0, 0.0, 0.0, 0.0, 0.01, 0.01, 0.02, 0.12, 0.07, 0.04, 0.04, 0.04]}, "structures": {"about": "Cartesian positions in Å, both relaxed in r²SCAN. The doped one has the lowest site at the interface, and began from PET-MAD's relaxed structure. Atoms count from 1.", "cell": [[5.5488, 5.5488, 0.0], [-5.5488, 5.5488, 0.0], [0.0, 0.0, 60.2938]], "boundary_z": 37.36, "held_atoms": [1, 2, 3, 5, 17, 18, 19, 21, 33, 34, 35, 36, 37, 38, 39, 40, 147, 148, 149, 150, 151, 152, 153, 154, 171, 172, 173, 174, 175, 176, 177, 178], "clean": ["Si -1.590 3.885 7.855", "Ge 1.138 6.714 7.809", "Si -0.009 8.303 9.163", "Si -1.347 6.919 10.535", "Ge -2.717 5.565 9.111", "Ge -4.166 4.169 10.511", "Si -0.037 11.057 11.913", "Si -1.368 9.674 13.301", "Ge -2.756 8.297 11.906", "Ge 1.344 1.359 13.294", "Si -0.036 2.744 14.689", "Si 4.181 6.907 16.076", "Ge 2.797 5.523 14.682", "Ge 1.349 4.136 16.073", "Si -0.036 5.521 17.464", "Ge -2.752 2.748 17.463", "Si -1.590 9.435 7.854", "Ge 1.139 1.164 7.810", "Si -0.009 2.753 9.164", "Si -1.348 1.370 10.536", "Ge 2.831 5.565 9.110", "Ge 1.383 4.169 10.510", "Si -0.037 5.508 11.912", "Si -1.368 4.126 13.301", "Ge 2.793 8.297 11.907", "Ge 1.344 6.908 13.294", "Si -0.036 8.292 14.689", "Si -1.368 6.907 16.076", "Ge -2.752 5.523 14.682", "Ge 1.349 9.684 16.073", "Si 5.512 5.521 17.464", "Ge -2.752 8.297 17.463", "H -2.657 2.882 7.624", "H -1.137 4.275 6.495", "H 0.102 5.608 7.579", "H 1.543 7.179 6.412", "H -2.655 8.431 7.624", "H -1.137 9.824 6.493", "H -5.445 5.607 7.578", "H 1.546 1.631 6.413", "Si -1.367 4.136 18.853", "Ge 1.347 6.911 18.852", "Si -0.037 8.299 20.242", "Si -1.368 6.912 21.629", "Ge -2.753 5.524 20.241", "Ge 1.348 9.687 21.631", "Si 5.511 5.527 23.019", "Si -1.368 9.689 24.408", "Ge -2.752 8.299 23.020", "Ge 1.347 1.365 24.409", "Si -0.036 2.755 25.797", "Si -1.370 1.367 27.179", "Ge 2.793 5.524 25.797", "Ge 1.348 4.139 27.194", "Si -0.043 5.535 28.571", "Ge -2.749 2.747 28.579", "Si -1.367 9.684 18.853", "Ge 1.347 1.362 18.852", "Si -0.037 2.750 20.242", "Si -1.368 1.363 21.629", "Ge 2.796 5.524 20.241", "Ge 1.348 4.138 21.631", "Si -0.038 5.527 23.019", "Si -1.368 4.140 24.408", "Ge -2.752 2.750 23.020", "Ge 1.347 6.914 24.409", "Si -0.036 8.304 25.797", "Si -1.370 6.916 27.179", "Ge -2.756 5.525 25.797", "Ge 1.348 9.688 27.194", "Si 5.505 5.535 28.571", "Ge -2.749 8.296 28.579", "Si -1.367 4.146 29.961", "Ge 1.342 6.914 29.967", "Si -0.027 8.324 31.353", "Si -1.376 6.922 32.689", "Ge -2.772 5.510 31.353", "Ge 1.355 9.680 32.797", "Si 5.473 5.579 34.106", "Si -1.346 9.719 35.506", "Ge -2.712 8.254 34.162", "Ge 1.330 1.344 35.553", "Ge 2.514 5.207 36.939", "Si -1.367 9.695 29.961", "Ge 1.342 1.365 29.967", "Si -0.027 2.775 31.354", "Si -1.376 1.373 32.690", "Ge 2.777 5.510 31.353", "Ge 1.355 4.131 32.797", "Si -0.076 5.579 34.106", "Si -1.345 4.170 35.506", "Ge -2.712 2.705 34.162", "Ge 1.329 6.893 35.553", "Si 0.126 8.510 36.950", "Ge -3.035 5.207 36.939", "Ni 1.538 3.788 38.689", "Ni -1.284 6.700 40.695", "Ni 1.530 6.017 40.665", "Ni -1.062 8.659 39.070", "Si -2.990 7.413 39.230", "Ge 3.211 4.427 40.534", "Si 0.555 8.156 40.624", "Ge -0.123 5.308 39.091", "Ni 1.555 3.832 42.319", "Ni -1.299 6.717 43.904", "Ni 1.560 6.010 43.958", "Ni -1.167 8.699 42.245", "Si -2.988 7.287 42.316", "Ge 3.292 4.428 43.939", "Si 0.515 8.112 43.940", "Ge -0.180 5.383 42.304", "Ni 1.538 9.337 38.689", "Ni 4.265 6.700 40.695", "Ni -4.019 6.016 40.665", "Ni -1.062 3.110 39.070", "Si 2.559 7.413 39.230", "Ge -2.337 4.427 40.534", "Si 0.555 2.607 40.624", "Ge -0.123 10.857 39.092", "Ni 1.555 9.380 42.319", "Ni 4.250 6.717 43.904", "Ni -3.989 6.010 43.958", "Ni -1.167 3.150 42.245", "Si 2.561 7.287 42.317", "Ge -2.257 4.428 43.939", "Si 0.515 2.564 43.940", "Ge 5.369 5.383 42.304", "Si 0.126 2.961 36.950", "Si -1.284 6.764 37.699", "Si 4.265 6.764 37.699", "Ni 1.523 3.834 45.580", "Ni -1.302 6.710 47.252", "Ni 1.559 6.010 47.202", "Ni -1.153 8.676 45.592", "Si -2.967 7.288 45.583", "Ge 3.282 4.439 47.228", "Si 0.526 8.109 47.226", "Ge -0.205 5.415 45.582", "Ni 1.542 3.829 48.861", "Ni -1.299 6.710 50.478", "Ni 1.558 6.006 50.496", "Ni -1.157 8.685 48.873", "Si -2.993 7.278 48.860", "Ge 3.280 4.440 50.534", "Si 0.532 8.105 50.523", "Ge -0.179 5.393 48.862", "Ni 1.543 3.827 52.151", "Ni -1.289 6.707 53.794", "Ni 1.575 6.005 53.794", "Ni -1.142 8.674 52.151", "Si -2.969 7.275 52.151", "Ge 3.293 4.431 53.794", "Si 0.537 8.106 53.794", "Ge -0.176 5.402 52.151", "Ni 1.523 9.382 45.580", "Ni 4.247 6.710 47.252", "Ni -3.990 6.010 47.202", "Ni -1.153 3.127 45.592", "Si 2.582 7.288 45.583", "Ge -2.267 4.439 47.228", "Si 0.526 2.560 47.226", "Ge 5.344 5.415 45.582", "Ni 1.542 9.377 48.861", "Ni 4.250 6.710 50.478", "Ni -3.991 6.006 50.496", "Ni -1.157 3.136 48.873", "Si 2.555 7.278 48.860", "Ge -2.269 4.440 50.534", "Si 0.532 2.556 50.523", "Ge 5.370 5.393 48.862", "Ni 1.543 9.376 52.151", "Ni 4.260 6.707 53.794", "Ni -3.974 6.005 53.794", "Ni -1.142 3.126 52.151", "Si 2.580 7.275 52.151", "Ge -2.255 4.431 53.794", "Si 0.537 2.557 53.794", "Ge 5.373 5.402 52.151"], "doped": ["Si -1.590 3.885 7.936", "Ge 1.138 6.714 7.890", "Si -0.009 8.303 9.244", "Si -1.344 6.923 10.616", "Ge -2.717 5.565 9.192", "Ge -4.163 4.173 10.591", "Si -0.020 11.075 11.994", "Si -1.347 9.697 13.382", "Ge -2.738 8.316 11.988", "Ge 1.364 1.381 13.375", "Si -0.005 2.776 14.771", "Si 4.216 6.945 16.159", "Ge 2.829 5.557 14.764", "Ge 1.384 4.173 16.154", "Si 0.009 5.570 17.544", "Ge -2.706 2.799 17.545", "Si -1.590 9.435 7.935", "Ge 1.139 1.164 7.891", "Si -0.009 2.753 9.245", "Si -1.344 1.374 10.616", "Ge 2.831 5.565 9.191", "Ge 1.386 4.173 10.591", "Si -0.019 5.526 11.994", "Si -1.347 4.148 13.382", "Ge 2.811 8.316 11.988", "Ge 1.365 6.930 13.375", "Si -0.005 8.325 14.770", "Si -1.333 6.945 16.156", "Ge -2.720 5.557 14.763", "Ge 1.384 9.722 16.154", "Si 5.559 5.570 17.546", "Ge -2.706 8.347 17.544", "H -2.657 2.882 7.705", "H -1.137 4.275 6.576", "H 0.102 5.608 7.660", "H 1.543 7.179 6.493", "H -2.655 8.431 7.704", "H -1.137 9.824 6.574", "H -5.445 5.607 7.659", "H 1.546 1.631 6.494", "Si -1.318 4.191 18.934", "Ge 1.396 6.964 18.933", "Si 0.023 8.362 20.324", "Si -1.304 6.982 21.717", "Ge -2.690 5.591 20.324", "Ge 1.412 9.756 21.711", "Si 5.586 5.608 23.096", "Si -1.289 9.780 24.489", "Ge -2.679 8.383 23.105", "Ge 1.421 1.448 24.490", "Si 0.051 2.848 25.884", "Si -1.272 1.473 27.288", "Ge 2.893 5.630 25.888", "Ge 1.444 4.241 27.267", "Si 0.060 5.651 28.635", "Ge -2.657 2.871 28.678", "Si -1.318 9.737 18.935", "Ge 1.398 1.415 18.933", "Si 0.025 2.815 20.321", "Si -1.304 1.433 21.707", "Ge 2.856 5.589 20.321", "Ge 1.411 4.206 21.712", "Si 0.040 5.605 23.104", "Si -1.290 4.221 24.491", "Ge -2.675 2.831 23.098", "Ge 1.432 6.998 24.490", "Si 0.055 8.401 25.869", "Si -1.276 7.018 27.245", "Ge -2.670 5.618 25.876", "Ge 1.437 9.785 27.273", "Si 5.622 5.636 28.671", "Ge -2.637 8.410 28.645", "Si -1.258 4.288 30.039", "Ge 1.433 7.021 30.050", "Si 0.082 8.438 31.450", "Si -1.220 7.094 32.905", "Ge -2.597 5.685 31.476", "Ge 1.489 9.824 32.822", "Si 5.612 5.704 34.104", "Si -1.363 10.080 35.546", "Ge -2.649 8.441 34.322", "Ge 1.384 1.448 35.640", "N 3.195 5.835 36.262", "Si -1.266 9.797 30.049", "Ge 1.483 1.479 30.048", "Si 0.087 2.894 31.385", "Si -1.252 1.504 32.719", "Ge 2.877 5.623 31.429", "Ge 1.448 4.225 32.852", "Si 0.097 5.646 34.255", "Si -1.247 4.264 35.625", "Ge -2.567 2.883 34.160", "Ge 1.674 6.939 35.573", "Si 0.149 8.632 36.979", "Ge -3.041 5.252 37.006", "Ni 1.411 3.619 38.982", "Ni -1.278 6.657 40.685", "Ni 1.494 5.954 40.655", "Ni -1.074 8.604 39.067", "Si -2.976 7.300 39.201", "Ge 3.198 4.383 40.514", "Si 0.548 8.110 40.621", "Ge -0.109 5.298 39.014", "Ni 1.518 3.766 42.286", "Ni -1.335 6.690 43.917", "Ni 1.530 5.971 43.969", "Ni -1.218 8.655 42.235", "Si -3.026 7.200 42.282", "Ge 3.253 4.379 43.923", "Si 0.481 8.079 43.943", "Ge -0.205 5.353 42.317", "Ni 1.488 9.387 38.794", "Ni 4.176 6.661 40.809", "Ni -4.096 5.930 40.613", "Ni -1.138 3.066 39.123", "Si 2.504 7.352 39.180", "Ge -2.350 4.406 40.543", "Si 0.452 2.472 40.692", "Ge -0.299 10.862 39.015", "Ni 1.522 9.337 42.319", "Ni 4.218 6.677 43.891", "Ni -4.019 5.968 43.982", "Ni -1.211 3.137 42.296", "Si 2.498 7.249 42.324", "Ge -2.294 4.411 43.951", "Si 0.498 2.523 43.928", "Ge 5.350 5.327 42.322", "Si 0.075 2.919 37.093", "Si -1.218 6.794 37.623", "Si 4.012 6.672 37.555", "Ni 1.505 3.804 45.568", "Ni -1.319 6.686 47.252", "Ni 1.541 5.988 47.206", "Ni -1.181 8.649 45.598", "Si -2.994 7.262 45.589", "Ge 3.261 4.417 47.225", "Si 0.505 8.085 47.232", "Ge -0.225 5.385 45.584", "Ni 1.527 3.816 48.865", "Ni -1.306 6.703 50.480", "Ni 1.552 6.000 50.498", "Ni -1.170 8.671 48.872", "Si -3.007 7.267 48.858", "Ge 3.275 4.433 50.531", "Si 0.525 8.099 50.524", "Ge -0.193 5.379 48.866", "Ni 1.543 3.827 52.151", "Ni -1.289 6.707 53.794", "Ni 1.575 6.005 53.794", "Ni -1.142 8.674 52.151", "Si -2.969 7.275 52.151", "Ge 3.293 4.431 53.794", "Si 0.537 8.106 53.794", "Ge -0.176 5.402 52.151", "Ni 1.497 9.353 45.592", "Ni 4.232 6.691 47.247", "Ni -4.011 5.990 47.211", "Ni -1.174 3.098 45.574", "Si 2.560 7.261 45.580", "Ge -2.283 4.414 47.217", "Si 0.509 2.544 47.225", "Ge 5.311 5.379 45.582", "Ni 1.530 9.363 48.857", "Ni 4.241 6.702 50.480", "Ni -3.996 5.999 50.495", "Ni -1.170 3.122 48.871", "Si 2.545 7.263 48.857", "Ge -2.274 4.432 50.529", "Si 0.524 2.548 50.527", "Ge 5.355 5.381 48.864", "Ni 1.543 9.376 52.151", "Ni 4.260 6.707 53.794", "Ni -3.974 6.005 53.794", "Ni -1.142 3.126 52.151", "Si 2.580 7.275 52.151", "Ge -2.255 4.431 53.794", "Si 0.537 2.557 53.794", "Ge 5.373 5.402 52.151"]}, "notes_on_the_results": {"warnings": ["At the interface r²SCAN puts N 0.29 eV lower as an interstitial, so the main values aren't those of its lowest site.", "On some of the other sites r²SCAN's Fermi level reaches a band edge, which limits their shifts.", "Inside Si₀.₅Ge₀.₅, r²SCAN puts N 0.72 eV lower as an interstitial, so the main value from there isn't counted from its lowest site.", "In r²SCAN the segregation energy from Si₀.₅Ge₀.₅ changes by −0.19 eV at the lower density, so the main value isn't a lone dopant's.", "Inside NiSi₀.₅Ge₀.₅, r²SCAN puts N 2.27 eV lower in place of Ni, so the main value from there isn't counted from its lowest site."]}, "run_times": ["r²SCAN relaxation in our DFT code, 52 runs (178 to 179 atoms): 293 to 1,514 s each on 16 vCPUs (AMD EPYC).", "search of the dopant's sites with the learned potential PET-MAD (178 atoms): 1,128 s on 16 vCPUs (AMD EPYC).", "r²SCAN single point in our DFT code, 34 runs (2 to 179 atoms): 5 to 969 s each on 16 vCPUs (AMD EPYC).", "r²SCAN single point in our DFT code, 15 runs (178 to 356 atoms): 326 to 885 s each on 32 vCPUs (AMD EPYC).", "r²SCAN relaxation in our DFT code, 11 runs (178 to 356 atoms): 300 to 1,199 s each on 32 vCPUs (AMD EPYC).", "HSE06 single point in our DFT code, 7 runs (178 to 179 atoms): 615 to 816 s each on 60 vCPUs (Intel Xeon).", "HSE06 single point in our DFT code, 2 runs (2 atoms): 6 to 7 s each on 16 vCPUs (AMD EPYC).", "HSE06 single point in our DFT code, 7 runs (178 to 179 atoms): 235 to 390 s each on 32 vCPUs (AMD EPYC).", "r²SCAN band edges of a bulk crystal in our DFT code, 2 runs (4 atoms): 8 to 9 s each on 16 vCPUs (AMD EPYC).", "HSE06 band edges of a bulk crystal in our DFT code (4 atoms): 20 s on 16 vCPUs (AMD EPYC)."]}